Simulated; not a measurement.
{"formula": "TiPd2Pt5", "space_group": "Pbam", "property": "plasma frequency and Fermi velocity", "method": {"name": "r²SCAN", "program": "The DFT code and BoltzTraP2 26.3.1", "known_error": "In our tests on 28 metals, its plasma frequencies missed the measured ones by 13% in the median and were mostly too high, most of all in the magnets Fe and FeSn, at 1.7 and 2.6 times the measured."}, "notes": ["BoltzTraP2 interpolated the bands from 7152 irreducible k-points. The sums over the Fermi surface are at 300 K, without spin–orbit coupling. The plasma frequency is Drude's, unscreened. All electrons are taken to have one mean free path λ, which isn't calculated. Correlations that make electrons heavier are left out."], "values": {"plasma_frequency_eV": 3.33, "rms_fermi_velocity_1e5_m_per_s": 2.82, "resistivity_times_mean_free_path_1e-16_ohm_m2": 14.8, "lowest_plasma_frequency_eV": 2.47, "highest_plasma_frequency_eV": 4.28, "resistivity_times_mean_free_path_along_best_axis_1e-16_ohm_m2": 10.3, "resistivity_times_mean_free_path_along_worst_axis_1e-16_ohm_m2": 23.8}, "structure": {"cell": {"a": 5.524, "b": 11.169, "c": 3.914}, "sites": [["Ti", "2a", 0, 0, 0], ["Pd", "4h", 0.2473, 0.1237, 0.5], ["Pt", "2c", 0, 0.5, 0], ["Pt", "4g", 0.0048, 0.7582, 0], ["Pt", "4h", 0.248, 0.88, 0.5]], "relaxed_in": "r²SCAN", "starting_structure": "a calculated one from the Alexandria database"}, "ground_state": {"method": "r²SCAN", "program": "dft", "energy_above_hull_meV_per_atom": 33, "magnetic_order": "none"}, "notes_on_the_results": {"notes": ["The plasma frequency is 4.28 eV along a, 2.96 along c and 2.47 along b, with a root mean square of 3.33. On their own k-mesh, these sums have 0.80 states per eV and atom at the Fermi level.", "The resistivity times λ is 10.3 × 10⁻¹⁶ Ω m² along a, 15.5 along c and 23.8 along b, with a harmonic mean of 14.8."]}, "run_times": {"this_property": ["r²SCAN single point with band energies, 27 runs (16 atoms, 180 k-points): from 16 s (bands at 64 k-points) to 80 s (bands at 596 k-points) on 16 vCPUs (Intel Xeon), summing to 23 min.", "BoltzTraP2, band interpolation and Boltzmann transport, 5 runs (16 atoms, 17 bands): from 3 s (64 irreducible k-points) to 56 s (2,628 irreducible k-points) on 4 vCPUs (AMD EPYC), summing to 83 s.", "BoltzTraP2, band interpolation and Boltzmann transport (16 atoms, 17 bands, 7,152 irreducible k-points): 4.9 min on 32 vCPUs (AMD EPYC).", "Together these used 8.8 vCPU-hours."]}}